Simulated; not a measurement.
{"formula": "Cs2CuScBr6", "space_group": "Fm-3m", "property": "effective masses", "method": {"name": "r²SCAN+rVV10 without spin–orbit coupling or phonons, as the bare bands' conductivity masses, averaged over each edge's carriers at 300 K", "program": "The DFT code and BoltzTraP2 26.3.1"}, "notes": ["The distance to the next band is the least at one k-point, among the states within 0.1 eV of the edge.", "Spin–orbit coupling splits a degenerate valence top, and in our tests on nine cubic crystals made the holes' density-of-states mass 1.8 times lighter.", "The remaining notes are on the crystal's structure and ground state.", "r²SCAN binds monovalent Cu in halides too weakly against divalent Cu and the metal, by 0.3 to 0.5 eV for each Cu atom in our tests against measurement. So it makes the real CuCl, CuBr and CuI unstable, and halides with less Cu too stable.", "r²SCAN+rVV10 puts Cu's and Ag's filled d levels too high, so such a compound's gap is typically 1 to 2 eV too narrow, and can close."], "caution": "Some of these results are doubtful; see the notes after them.", "values": {"electron_mass_mₑ": 4.8, "electron_density_of_states_mass_mₑ": 17, "effective_density_of_conduction_states_at_300_K_per_cm3": 1.7e+21, "conduction_bottom_at": "X", "distance_to_the_next_conduction_band_eV": 0.0, "hole_mass_mₑ": 1.7, "hole_density_of_states_mass_mₑ": 11, "effective_density_of_valence_states_at_300_K_per_cm3": 8.8e+20, "valence_top_at": "L", "distance_to_the_next_valence_band_eV": 0.0}, "structure": {"cell": {"a": 10.643}, "sites": [["Cs", "8c", 0.25, 0.25, 0.25], ["Cu", "4a", 0, 0, 0], ["Sc", "4b", 0.5, 0.5, 0.5], ["Br", "24e", 0.2504, 0, 0]], "relaxed_in": "r²SCAN+rVV10", "starting_structure": "a calculated one from the Open Quantum Materials Database"}, "ground_state": {"method": "r²SCAN+rVV10", "program": "dft", "energy_above_hull_meV_per_atom": 32, "magnetic_order": "none"}, "notes_on_the_results": {"notes": ["Two bands meet at the valence top, to within 5 meV.", "With spin–orbit coupling the conduction bottom is at Γ, so the electrons' masses may differ from these.", "The gap of these bands, 2.04 eV, is well under HSE06's with spin–orbit coupling, 3.45, so their edges may be other states than the real ones, or have other shapes."], "on_the_method": {"known_error": "We have no test on bands as narrow as its electrons', whose masses depend strongly on the functional, and whose real carriers often hop as small polarons."}}, "run_times": {"this_property": ["r²SCAN+rVV10 single point with band energies, 2 runs (10 atoms, 3×3×3 k-mesh): 8 s (bands at 1 k-point) and 11 s (bands at 16 k-points) on 4 vCPUs (Intel Xeon).", "r²SCAN+rVV10 single point with band energies, 5 runs (10 atoms, 3×3×3 k-mesh): from 7 s (bands at 71 k-points) to 22 s (bands at 320 k-points) on 16 vCPUs (Intel Xeon), summing to 68 s.", "BoltzTraP2, band interpolation and Boltzmann transport (10 atoms, 6 bands, 388 irreducible k-points): 9 s on 4 vCPUs (Intel Xeon).", "Together these used 20 vCPU-minutes."]}}